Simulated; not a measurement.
{"step": "Ni(tmeda)Cl2* → NiCl2* + tmeda*", "covered_by": "N(CH3)2*, 4 in the cell, or 2.6 a nm²", "abbreviations": {"tmeda": "tetramethylethylenediamine, C6H16N2"}, "face": "NiSi(111)", "about": "Part of a network of reactions for the thermal atomic layer deposition of NiSi on itself. The slab was cut from the crystal at rev-vdW-DF2's lattice (a = 5.156, b = 3.364, c = 5.600 Å), and is 8.2 Å thick, with its lowest 57% of atoms held and Ni and Si outermost. In rev-vdW-DF2 it had the lowest surface energy, by only 1 to 3%, of 39 endings of 9 low-index faces that aren't polar, each in its smallest cell, at chemical potentials midway between those of the film's equilibria with its two neighbouring solids. In rev-vdW-DF2's tests of this slab with Cl, CO and an adatom, a finer k-mesh than the energies' moved an energy of adsorption by up to 0.01 eV (0.8%), a wider cell (where the site was the same) by 0.009 eV (0.7%), and more held layers by 0.03 eV (2.3%), where the percentages are of those energies' mean size.", "method": "Plane-wave PAW DFT in our DFT code. rev-vdW-DF2 made the structures and vibrations, from starts that learned potentials proposed, and r²SCAN+rVV10, optB88-vdW and RPBE are single points on those structures. optB88-vdW is close kin to rev-vdW-DF2, so their agreement shows little. RPBE has no dispersion, so it binds large fragments too weakly, to the slab and to each other. A star marks what is adsorbed. Energies are electronic, with no zero-point energy unless they say so. PET-MAD ran with D3 dispersion. The slab is Ni56Si64, with its lowest 68 atoms held, in a cell of 1.54 nm² by 27.5 Å, with a dipole correction. Its k-mesh is 2×2 shifted for structures and 3×3 shifted for energies, which are extrapolated from a Gaussian smearing of 0.2 eV. Each energy had a search for lower electronic states. rev-vdW-DF2's also tested for a magnet, and the other methods have spin only where it found one. In a bond or a structure the slab's atoms are marked (s) and the layer's (l), and z is from the slab's highest atom under the layer alone. Atoms count as bonded within 1.22 times the sum of their covalent radii plus 0.1 Å, and hollows of different stacking aren't told apart. Wavenumbers are with the slab held still, so by the reduced mass the stretch of a bond to one of its atoms is too low, by up to about half where that atom is much the lighter. The layer is held still too, so the stretch of a heavy atom's bond to one of its light atoms can be several times too low. The layer's copies are spectators, and whatever the equation names is added to them. Every structure has that same count, which stay whole on the slab but are arranged anew, and its energy is taken against the layer alone, as its own search arranged it, which needn't be the lowest way. What is added can squeeze the spectators into the rest of a small cell, which can cost more than on a wide face at this coverage. Only a metal atom that is added, bare or in a complex, may bond to spectators, and not if one of its ligands is their like. Any other bond to one counts as another species, and so as another step. Whether such a layer would form, or last at a process's temperature, isn't tested here. Each reactant and product is at its lowest found, in a cell of its own with the whole layer. But Ni(tmeda)Cl2* was sought by landing the free molecule, so a lower form may lie behind a barrier. A path may pass through such a form, and the values still count from the given one.", "the_layer_alone_in_rev-vdW-DF2": {"copies_by_their_bonds": {"N to 1 Si": 4}}, "search": "The learned potential PET-MAD began 64 scans, tried tops in 32 further arrangements of the spectators, and refined the lowest. DFT tried 4 of its lowest paths, and a lower one may exist. Moves between sites, of the spectators too, are taken to be faster than the step.", "known_errors": ["Against 15 barriers of small molecules on Ru, Rh, Ir and NiAl, derived from measurements (three are those of functionals that match molecular beams, one of them RPBE), the mean absolute error was 0.41 eV (46% of the mean size) in rev-vdW-DF2, 0.50 (55%) in r²SCAN+rVV10, 0.35 (39%) in optB88-vdW and 0.16 (18%) in RPBE. On average rev-vdW-DF2 put the 7 from the gas 0.56 eV (77%) too low, the 5 splittings on the surface 0.29 eV (31%) too low and the 3 recombinations 0.28 eV (22%) too high. In rev-vdW-DF2, 29 differences between them of over 0.2 eV (0.87 on average) were 58% off, and 86% had the right sign. So rev-vdW-DF2 missed our pass mark (0.2 eV and 25%, with differences under 50% off and 85% right in sign). RPBE met it. Trends between faces are barely tested. No measured case had a halogen, a precursor or a large ligand, or was on Mo or a silicide.", "In all 26 whole reactions that were checked against tabulated enthalpies (of metal halides, carbonyls and RuO₄), all four methods put the way from the gaseous precursor to the film too far uphill, by a mean 1.6 to 1.9 eV a molecule (47% to 57% of the mean size). Their spread doesn't show this error, and how it's shared among the steps is unknown.", "That check is of clean faces. Among spectators only two values were checked, water's binding among O on Ru and CO's barrier to burning among O on Rh (with 0.44 of a layer, against the measured 0.5), and the mean absolute error was 0.18 eV (20% of the mean size) in rev-vdW-DF2, 0.33 (37%) in r²SCAN+rVV10, 0.18 (21%) in optB88-vdW and 0.27 (30%) in RPBE. These are too few for a pass.", "A lower arrangement may exist. A fragment that is no step's reactant has seldom had such a start.", "Of 161 random states and tops on covered faces, a search twice as long from another seed found one lower by over 0.1 eV for 29 (18%), by 1.12 eV at most, and only a higher one for 25. It found one for 1 of the 2 that had none.", "In 14 random cases with no spin in the narrower cells, VASP's r²SCAN+rVV10 gave the saddles' heights over their two ends within 0.008 eV of this program's on average (1.0% of their mean size), and 0.04 eV at worst."], "outcome": "On the lowest proposed path DFT couldn't converge this step's saddle, so the barrier is only an estimate, which may be too high or too low. The top is no stationary point: DFT relaxed it with its reacting coordinates held where PET-MAD's path was highest, and with springs on any other bond within the adsorbate that was about to part. ", "in_rev-vdW-DF2": {"apart": {"Ni(tmeda)Cl2*": "no bond to the slab"}, "at_the_top": {"bonds_to_the_slab_Å": {"Cl26–Si(s)": [2.24], "Cl27–Ni(s)": [2.37]}, "own_bonds_Å": {"Ni1–N6": 2.09, "C2–N6": 1.48, "N6–C7": 1.47, "N6–C11": 1.49, "C11–C14": 1.52, "C14–N17": 1.47, "N17–C18": 1.47, "N17–C22": 1.46, "Ni1–Cl26": 2.41, "Ni1–Cl27": 2.4}, "bader_charge_e": -0.39, "bader_charges_e": {"Ni1": 0.72, "C2": 0.27, "N6": -0.93, "C7": 0.31, "C11": 0.3, "N17": -0.94, "C18": 0.31, "Cl26": -0.7, "Cl27": -0.56}, "work_function_eV": {"the_layer_alone": 3.89, "with_it": 3.04}, "moment_of_the_cell_μB": 1.38, "wavenumbers_cm-1": "29 57 64 70 71 88 100 123 141 146 167 183 194 201 208 221 224 242 257 262 291 326 362 377 390 433 445 471 497 577 771 787 924 944 981 1011 1022 1032 1061 1082 1086 1110 1142 1164 1199 1221 1243 1273 1275 1339 1366 1383 1390 1409 1417 1421 1424 1429 1433 1439 1442 1447 1450 1455 1466 2844 2848 2856 2881 2882 2888 2976 2980 2987 2997 3009 3019 3027 3046 3051 3077", "to_the_nearest_spectators_Å": ["H5–H(l) 2.42", "Ni1–N(l) 2.52", "Cl27–N(l) 3.36"], "structure_Å": "Ni1 0.00 0.00 2.40; C2 1.02 -2.82 2.75; H3 0.46 -3.16 1.87; H4 1.99 -2.41 2.43; H5 1.18 -3.69 3.42; N6 0.23 -1.79 3.46; C7 -1.05 -2.43 3.81; H8 -1.53 -2.79 2.89; H9 -0.88 -3.30 4.48; H10 -1.73 -1.72 4.30; C11 0.97 -1.44 4.70; H12 1.98 -1.13 4.39; H13 1.08 -2.36 5.32; C14 0.30 -0.36 5.51; H15 0.85 -0.22 6.46; H16 -0.73 -0.67 5.78; N17 0.21 0.90 4.76; C18 1.47 1.65 4.86; H19 2.31 1.04 4.51; H20 1.65 1.96 5.91; H21 1.42 2.54 4.23; C22 -0.88 1.74 5.24; H23 -0.96 2.64 4.62; H24 -1.83 1.18 5.19; H25 -0.72 2.05 6.30; Cl26 0.09 2.34 1.85; Cl27 2.37 0.12 2.04; Si(s) 0.40 1.83 -0.31; Ni(s) 2.43 0.70 -0.25; H(l) 0.28 -5.94 3.41; N(l) -2.46 0.12 1.86; N(l) 3.72 3.18 1.74"}}, "notes": ["Each method takes the free molecule at its own lowest spin, with 0 unpaired electrons in rev-vdW-DF2, but 2 in r²SCAN+rVV10 and 2 in RPBE. On the surface they all began from rev-vdW-DF2's spin, so one that favours another may bind it too weakly, by up to several tenths of an eV.", "Ni(tmeda)Cl2* is bound differently on the clean face (Ni to 1 Si; Cl to 1 Si (×2)), so the two faces' values are of unlike states.", "The clean face's top is no saddle.", "The two faces' tops are bound in unlike ways, so their difference includes a change of path.", "Where a top lies below the reactants or the products, the barrier is only the rise to the higher of those.", "In RPBE the reactant lies above the free molecule at this structure, so barriers and rates from that state mean little there."], "doubts": ["The barrier to getting through the layer from the gas has no estimate here, and may be what limits this step.", "Some of these results are doubtful; see the notes after them."], "notes_on_the_results": {"doubts": ["In rev-vdW-DF2 1 of 5 starts of Ni(tmeda)Cl2* didn't stay as they were. The lowest of those became Ni(tmeda)Cl* + Cl*, 0.02 eV above the given state, which may be short-lived.", "On PET-MAD 17 of 112 starts of Ni(tmeda)Cl2* on the clean face broke up, so it may split as it lands. Its state is only the lowest that stayed whole."]}, "run_times": ["a search for a fragment's layers with the learned potential PET-MAD (228 atoms): 10,190 s on 16 vCPUs (Intel Xeon).", "anneals by molecular dynamics, and relaxations with a learned potential, and not DFT (156 atoms): 132 s on one shared H100.", "relaxations with a learned potential, and not DFT (156 atoms): 4 s on one shared H100.", "rev-vdW-DF2 relaxation of a slab in our DFT code, 4 runs (156 atoms): 321 to 933 s each on 16 vCPUs (AMD EPYC, Intel Xeon).", "rev-vdW-DF2 single point on a slab in our DFT code, with a search for lower electronic states, 3 runs (156 atoms): 68 to 807 s each on 16 vCPUs (AMD EPYC, Intel Xeon).", "a search for a fragment's poses with the learned potential PET-MAD (147 atoms): 1,884 s on 16 vCPUs (AMD EPYC).", "a search for a step's saddles with the learned potential PET-MAD, 2 runs (147 to 183 atoms): 7,147 to 8,089 s each on 16 vCPUs (AMD EPYC, Intel Xeon).", "a search for a fragment's poses among spectators with the learned potential PET-MAD (183 atoms): 878 s on 16 vCPUs (AMD EPYC).", "rev-vdW-DF2 search for a saddle and its ends in our DFT code, with the learned potential PET-MAD choosing the steps (183 atoms): 9,677 s on 16 vCPUs (AMD EPYC).", "r²SCAN+rVV10 single point on a slab in our DFT code, with a search for lower electronic states (156 atoms): 366 s on 16 vCPUs (Intel Xeon).", "optB88-vdW single point on a slab in our DFT code, with a search for lower electronic states (156 atoms): 122 s on 16 vCPUs (Intel Xeon).", "RPBE single point on a slab in our DFT code, with a search for lower electronic states (156 atoms): 94 s on 16 vCPUs (Intel Xeon).", "rev-vdW-DF2 single point on a slab in our DFT code, with a search for lower electronic states (183 atoms): 323 s on 32 vCPUs (AMD EPYC).", "r²SCAN+rVV10 single point on a slab in our DFT code, with a search for lower electronic states (183 atoms): 415 s on 32 vCPUs (AMD EPYC).", "optB88-vdW single point on a slab in our DFT code, with a search for lower electronic states (183 atoms): 255 s on 32 vCPUs (AMD EPYC).", "RPBE single point on a slab in our DFT code, with a search for lower electronic states (183 atoms): 274 s on 32 vCPUs (AMD EPYC).", "rev-vdW-DF2 force constants of an adsorbate by finite differences in our DFT code, 5 runs (183 atoms): 2,138 to 6,518 s each on 16 vCPUs (Intel Xeon)."]}